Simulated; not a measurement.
{"step": "AlBr2I* → AlBr2* + I*", "face": "Al₃Ta(110)", "about": "Part of a network of reactions for the thermal atomic layer deposition of Al3Ta on itself. The slab was cut from the crystal at rev-vdW-DF2's lattice (a = 3.846, c = 8.550 Å), and is 8.1 Å thick, with its lowest 57% of atoms held and Al outermost. In rev-vdW-DF2 it had the lowest surface energy of 23 endings of 9 low-index faces that aren't polar, each in its smallest cell, at chemical potentials midway between those of the film's equilibria with its two neighbouring solids. In rev-vdW-DF2's tests of this slab with Cl, CO and an adatom, a finer k-mesh than the energies' moved an energy of adsorption by up to 0.01 eV (0.7%), a wider cell (where the site was the same) by 0.01 eV (0.6%), and more held layers by 0.04 eV (2.3%), where the percentages are of those energies' mean size.", "method": "Plane-wave PAW DFT in our DFT code. rev-vdW-DF2 made the structures and vibrations, from starts that learned potentials proposed, and r²SCAN+rVV10, optB88-vdW and RPBE are single points on those structures. optB88-vdW is close kin to rev-vdW-DF2, so their agreement shows little, and RPBE has no dispersion, so it binds large fragments too weakly. A star marks what is adsorbed. Each fragment is alone in its cell on a clean face, where a film that grows is crowded and rough. Energies are electronic, with no zero-point energy unless they say so. The slab is Al66Ta18, with its lowest 48 atoms held, in a cell of 1.40 nm² by 25 Å, with a dipole correction. Its k-mesh is 2×2 shifted for structures and 3×3 for energies, which are extrapolated from a Gaussian smearing of 0.2 eV. Each energy had a search for lower electronic states. rev-vdW-DF2's also tested for a magnet, and the other methods have spin only where it found one. Wavenumbers are with the slab held still, so by the reduced mass the stretch of a bond to one of its atoms is too low, by up to about half where that atom is much the lighter. Reactants and products are each at their lowest found, and apart, from runs that aren't among those timed here. Free molecules and solids were relaxed in rev-vdW-DF2 too, in cells and meshes of their own, and each method has one cutoff for them and the slab. Atoms count as bonded within 1.22 times the sum of their covalent radii plus 0.1 Å, and hollows of different stacking aren't told apart.", "search": "The learned potential PET-MAD began 18 scans and 40 guesses with the bonds half made, and refined the lowest, which it also tried at 24 other places. Another learned potential climbed from 32 copies of the lowest tops. DFT tried 3 of the lowest paths, and a lower one may exist. Moves between sites and conformers are taken to be faster than the step. One calculator jumped between all these structures, which is the likely cause of any warning on its trajectory's energy.", "known_errors": ["Against 15 barriers of small molecules on Ru, Rh, Ir and NiAl, derived from measurements (three are those of functionals that match molecular beams, one of them RPBE), the mean absolute error was 0.41 eV (46% of the mean size) in rev-vdW-DF2, 0.50 (55%) in r²SCAN+rVV10, 0.35 (39%) in optB88-vdW and 0.16 (18%) in RPBE. On average rev-vdW-DF2 put the 7 from the gas 0.56 eV (77%) too low, the 5 splittings on the surface 0.29 eV (31%) too low and the 3 recombinations 0.28 eV (22%) too high. In rev-vdW-DF2, 29 differences between them of over 0.2 eV (0.87 on average) were 58% off, and 86% had the right sign. So rev-vdW-DF2 missed our pass mark (0.2 eV and 25%, with differences under 50% off and 85% right in sign). RPBE met it. Trends between faces are barely tested. No measured case had a halogen, a precursor or a large ligand, or was on Mo or a silicide.", "In all 26 whole reactions that were checked against tabulated enthalpies (of metal halides, carbonyls and RuO₄), all four methods put the way from the gaseous precursor to the film too far uphill, by a mean 1.6 to 1.9 eV a molecule (47% to 57% of the mean size). Their spread doesn't show this error, and how it's shared among the steps is unknown.", "A random 162 steps were searched again on PET-MAD alone, about three times as hard and from another seed. In rev-vdW-DF2 its top was over 0.1 eV lower (about 14% of a typical barrier) in 24, and that much higher in 11. Only 10 of the lower ones were converged saddles that lead to the products, and those were at most 0.5 eV lower.", "As a test of the program alone, VASP made r²SCAN+rVV10 single points on the same structures for 1099 steps of smaller fragments without spin. Its barriers differed from our DFT code's by a mean 0.004 eV (0.6% of their mean size), and by at most 0.03."], "outcome": "The top is a saddle that was converged on DFT's forces, with a negative curvature along its mode. DFT relaxations from its two sides gave the structures before and after it. Those could stop at 0.05 eV/Å, so either may be a shelf and no true minimum.", "top_above_the_reactants_eV": {"rev-vdW-DF2": 0.37, "r²SCAN+rVV10": 0.42, "optB88-vdW": 0.33, "RPBE": 0.28, "range": "0.14 eV, 40% of their mean size (0.09 eV without RPBE)"}, "top_above_the_free_molecule_eV": {"rev-vdW-DF2": -2.16, "r²SCAN+rVV10": -2.21, "optB88-vdW": -2.15, "RPBE": -1.25, "range": "0.96 eV, 49% of their mean size (0.06 eV without RPBE)", "signs": "agree"}, "reaction_energy_eV": {"rev-vdW-DF2": 0.3, "r²SCAN+rVV10": 0.33, "optB88-vdW": 0.28, "RPBE": 0.17, "range": "0.16 eV, 59% of their mean size (0.05 eV without RPBE)", "signs": "agree"}, "rates": {"about": "By transition-state theory, at kT/h over the highest in free energy of the top and the two sides, with no tunnelling, diffusion or count of equivalent paths. Where two fragments meet, a constant is per site, and is to be multiplied by both coverages. The adsorbate's atoms vibrate harmonically on a rigid slab, with imaginary modes and those under 50 cm⁻¹ raised to that, which understates the entropy of what is loosely bound.", "°C": [200, 300, 400], "forward": {"rev-vdW-DF2_zero_point_change_to_the_top_eV": 0.0, "rev-vdW-DF2_prefactor_over_the_top_at_300_°C_per_s": "3.0e+12", "log10_rate_constant_per_s": {"rev-vdW-DF2": [8.5, 9.2, 9.7], "r²SCAN+rVV10": [8.1, 8.9, 9.4], "optB88-vdW": [9.0, 9.6, 10.0], "RPBE": [9.6, 10.1, 10.4], "range": [1.5, 1.2, 1.0], "range_without_RPBE": [0.9, 0.7, 0.6]}}, "backward": {"rev-vdW-DF2_zero_point_change_to_the_top_eV": 0.0, "rev-vdW-DF2_prefactor_over_the_top_at_300_°C_per_s": "1.1e+12", "log10_rate_constant_per_s": {"rev-vdW-DF2": [11.2, 11.4, 11.5], "r²SCAN+rVV10": [11.1, 11.3, 11.4], "optB88-vdW": [11.5, 11.6, 11.7], "RPBE": [10.9, 11.1, 11.2], "range": [0.6, 0.5, 0.5], "range_without_RPBE": [0.4, 0.3, 0.3]}}, "from_the_gas": {"about": "Of an ideal gas that is trapped at every collision, and then either leaves or takes this step, on 15 sites a nm².", "collisions_per_site_and_s_at_10_Pa": [4600.0, 4100.0, 3800.0], "log10_chance_per_collision": {"rev-vdW-DF2": [0.0, 0.0, 0.0], "r²SCAN+rVV10": [0.0, 0.0, 0.0], "optB88-vdW": [0.0, 0.0, 0.0], "RPBE": [0.0, 0.0, 0.0], "range": [0.0, 0.0, 0.0], "range_without_RPBE": [0.0, 0.0, 0.0]}}}, "in_rev-vdW-DF2": {"apart": {"AlBr2I*": "Al to 4 Al and 1 Ta; Br to 1 Al (×2); I to 2 Al", "AlBr2*": "Al to 4 Al and 1 Ta; Br to 1 Al (×2)", "I*": "I to 2 Al"}, "along_the_path": {"before": {"eV_against_the_top_on_the_structures_mesh": -0.31, "parting_Al1–I4_Å": 2.76, "bonded": "Al to 4 Al and 1 Ta; Br to 1 Al (×2); I to 1 Al"}, "top": {"eV_against_the_top_on_the_structures_mesh": 0.0, "parting_Al1–I4_Å": 4.92, "bonded": "Al to 4 Al and 1 Ta; Br to 1 Al (×2); I to 1 Al"}, "after": {"eV_against_the_top_on_the_structures_mesh": -0.14, "parting_Al1–I4_Å": 6.06, "bonded": "Al to 4 Al and 1 Ta; Br to 1 Al (×2); I to 2 Al"}}, "at_the_top": {"bonds_to_the_slab_Å": {"Al1–Ta(s)": [2.6], "Al1–Al(s)": [2.92, 2.93, 2.95, 2.97], "Br2–Al(s)": [2.8], "Br3–Al(s)": [2.8], "I4–Al(s)": [2.61]}, "own_bonds_Å": {"Al1–Br2": 2.38, "Al1–Br3": 2.38}, "bader_charge_e": -1.1, "bader_charges_e": {"Al1": 1.16, "Br2": -0.78, "Br3": -0.78, "I4": -0.71}, "work_function_eV": {"clean": 4.01, "with_it": 4.59}, "d_band_centre_of_the_bonded_atoms_when_clean_eV": 0.47, "largest_move_of_a_slab_atom_Å": 0.2, "wavenumbers_cm-1": "18i 26 31 33 39 80 90 118 133 136 353 364", "structure_Å": "Al1 0.00 0.00 1.38; Br2 1.24 1.49 2.75; Br3 -1.20 -1.52 2.76; I4 -4.19 2.15 2.80; Ta(s) 0.00 0.00 -1.23; Al(s) 1.41 -2.18 -0.03; Al(s) -1.38 2.20 -0.06; Al(s) -1.41 -2.19 0.05; Al(s) 1.42 2.20 0.05; Al(s) -4.07 2.14 0.19"}}, "notes": ["No barrier was sought between the gas and its adsorbed state."], "run_times": ["a search for a fragment's poses with the learned potential PET-MAD (88 atoms): 391 s on 16 vCPUs (AMD EPYC).", "a search for a step's saddles with the learned potential PET-MAD (88 atoms): 711 s on 16 vCPUs (AMD EPYC).", "rev-vdW-DF2 search for a saddle and its ends in our DFT code, with the learned potential PET-MAD choosing the steps, 2 runs (88 atoms): 759 to 1,434 s each on 16 vCPUs (AMD EPYC).", "rev-vdW-DF2 relaxation of a slab in our DFT code (84 atoms): 35 s on 16 vCPUs (AMD EPYC).", "rev-vdW-DF2 single point on a slab in our DFT code, with a search for lower electronic states, 3 runs (84 to 88 atoms): 18 to 1,281 s each on 16 vCPUs (AMD EPYC, Intel Xeon).", "r²SCAN+rVV10 single point on a slab in our DFT code, with a search for lower electronic states, 2 runs (84 to 88 atoms): 126 to 138 s each on 16 vCPUs (AMD EPYC).", "optB88-vdW single point on a slab in our DFT code, with a search for lower electronic states, 2 runs (84 to 88 atoms): 29 to 54 s each on 16 vCPUs (AMD EPYC).", "RPBE single point on a slab in our DFT code, with a search for lower electronic states, 2 runs (84 to 88 atoms): 28 to 54 s each on 16 vCPUs (AMD EPYC, Intel Xeon).", "searches for saddles and their ends with a learned potential, and not DFT (88 atoms): 21 s on one shared H100.", "rev-vdW-DF2 force constants of an adsorbate by finite differences in our DFT code (88 atoms): 256 s on 16 vCPUs (AMD EPYC)."]}